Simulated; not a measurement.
{"formula": "YPd2GaSi", "space_group": "P4/nmm", "property": "relaxed structure and formation energy", "method": {"name": "r²SCAN", "program": "dft", "known_error": "On alloys and other crystals with few anions or none in our tests, it missed measured formation enthalpies by 0.05 eV per atom and volumes by 1.5% on average. Its competing phases and elements may have used one too. Put on one zero, their energies agreed within 0.13 meV per atom in nine of ten, but about one magnetic run in fifty ended in another state."}, "notes": ["A learned potential took the relaxation's first steps, and DFT finished it. No distortion of lower symmetry was looked for, except any that an order of spins or orbitals brings, so the crystal may be unstable against one.", "The hull is built from a list of measured and predicted phases of these elements, in the same method. Most of those were relaxed by a learned potential and then loosely by DFT, which in a few left the potential's cell as it was.", "In our tests the cohesive energies of 22 transition metals missed by 0.4 eV per atom on average, and a compound carries its elements' errors in proportion.", "The states at the Fermi level are averaged over about 0.1 eV.", "A label such as Pd1 counts that element's sites, in the structure's order.", "Our list of phases has no other structure of this formula, so none was compared."], "structure": {"origin_choice": 2, "cell": {"a": 4.14, "c": 10.29}, "sites": [["Y", "2c", 0.25, 0.25, 0.2475], ["Pd", "2a", 0.75, 0.25, 0], ["Pd", "2c", 0.25, 0.25, 0.6438], ["Ga", "2b", 0.75, 0.25, 0.5], ["Si", "2c", 0.25, 0.25, 0.8714]], "relaxed_in": "r²SCAN", "before_relaxation": {"source": "a calculated one from the Open Quantum Materials Database", "space_group": "P4/nmm", "origin_choice": 2, "cell": {"a": 4.167, "c": 10.372}, "sites": [["Y", "2c", 0.25, 0.25, 0.2465], ["Pd", "2a", 0.75, 0.25, 0], ["Pd", "2c", 0.25, 0.25, 0.6446], ["Ga", "2b", 0.75, 0.25, 0.5], ["Si", "2c", 0.25, 0.25, 0.8714]]}}, "values": {"formation_energy_eV_per_atom": -0.919, "energy_above_hull_meV_per_atom": 0, "cohesive_energy_eV_per_atom": 4.88, "band_gap_eV": 0.0, "states_at_fermi_level_per_eV_per_atom": 0.51, "unenhanced_sommerfeld_coefficient_mJ_per_K2_per_mol_of_atoms": 1.2, "density_g_per_cm3": 7.52, "volume_Å3_per_atom": 17.64, "magnetic_order": "none", "dimensions_of_bonding": 3, "is_polar": false, "nearest_neighbours_Å": {"Pd–Si": 2.34, "Pd–Ga": 2.54, "Y–Pd": 3.13}, "neighbours": {"Y": "8 Pd (4 at 3.13 and 4 at 3.28 Å), 4 Si at 3.17 Å and 4 Ga at 3.32 Å", "Pd1": "4 Si at 2.46 Å, 4 Pd at 2.93 Å and 4 Y at 3.28 Å", "Pd2": "1 Si at 2.34 Å, 4 Ga at 2.54 Å and 4 Y at 3.13 Å", "Ga": "4 Pd at 2.54 Å, 4 Ga at 2.93 Å and 4 Y at 3.32 Å [distorted cuboctahedron]", "Si": "5 Pd (1 at 2.34 and 4 at 2.46 Å) and 4 Y at 3.17 Å"}, "shortest_distances_of_other_pairs_Å": {"Si–Si": 3.95}, "lowest_mixture_of_other_formulas": [{"formula": "YPd2Si2", "space_group": "I4/mmm", "share_of_atoms": 0.5, "formation_energy_eV_per_atom": -0.976, "structure_is_from": "the Materials Project"}, {"formula": "YPd3Ga2", "space_group": "P6_3/mmc", "share_of_atoms": 0.3, "formation_energy_eV_per_atom": -0.853, "structure_is_from": "Alexandria"}, {"formula": "YPdGa2", "space_group": "Cmcm", "share_of_atoms": 0.2, "formation_energy_eV_per_atom": -0.857, "structure_is_from": "the Materials Project"}], "energy_above_that_mixture_meV_per_atom": -4}, "notes_on_the_results": {"notes": ["The formation energy is relative to hcp Y (ferromagnetic in r²SCAN, unlike the real metal; the moments lower that metal by about 40 meV per Y atom), fcc Pd (ferromagnetic in r²SCAN, unlike the real metal; the moments lower that metal by about 10 meV per Pd atom), α-Ga and diamond Si.", "No lower state came from starting with parallel or opposed spins."]}, "run_times": {"relaxation_and_ground_state": ["The learned potential PET-MAD, first guess at the structure, which DFT may not use (10 atoms): 15 s on 4 vCPUs (AMD EPYC).", "r²SCAN single point, 10 runs: from 8 s (10 atoms, 196 k-points, light settings) to 38 s (20 atoms, 98 k-points, spin-polarised, light settings) on 4 vCPUs (AMD EPYC), summing to 2.7 min.", "r²SCAN single point, 2 runs (20 atoms, spin-polarised, light settings): 14 s (100 k-points) and 14 s (108 k-points) on 16 vCPUs (AMD EPYC).", "r²SCAN relaxation (10 atoms, 256 k-points, 6 steps): 10 s on 16 vCPUs (AMD EPYC).", "r²SCAN single point with band energies (10 atoms, 256 k-points, bands at 126 k-points): 11 s on 16 vCPUs (AMD EPYC).", "Together these used 25 vCPU-minutes."]}}